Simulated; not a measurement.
{"formula": "Pd2Pt3Sb2", "space_group": "C2/m", "property": "Bader charges", "method": {"name": "r²SCAN, with Bader's analysis of the density", "program": "our DFT code", "known_error": "In our tests on over 100 crystals, our DFT code's and VASP's mean charges of an element differed by 0.01 e in the median, and by about 0.3 e at most, in perchlorates, where our DFT code's match a calculation with all the electrons."}, "notes": ["A Bader charge is not an oxidation state: in a salt it's usually smaller, and in an alloy it also counts how the atoms share the space.", "Our own script averages the atoms' charges, and gives any maximum of the density on a bond between two like atoms of a non-metal or metalloid to those atoms.", "Electrons between the atoms, as in an electride, count as an atom's unless the density has a maximum there.", "The values leave out spin–orbit coupling."], "caution": "The crystal's structure or ground state is in some doubt; see the notes after the results.", "structure": {"cell": {"a": 9.584, "b": 3.758, "c": 7.93, "beta": 118.59}, "sites": [["Pd", "4i", 0.3327, 0, 0.1431], ["Pt", "2a", 0, 0, 0], ["Pt", "4i", 0.0558, 0, 0.374], ["Sb", "4i", 0.2955, 0, 0.7317]], "relaxed_in": "r²SCAN", "starting_structure": "a calculated one from the Alexandria database"}, "values": {"mean_charges_e": {"Pd": -0.11, "Pt": -0.5, "Sb": 0.86}, "mean_basin_volumes_Å3": {"Pd": 16.2, "Pt": 19.7, "Sb": 17.0}}, "ground_state": {"method": "r²SCAN", "program": "our DFT code", "energy_above_hull_meV_per_atom": 105, "magnetic_order": "none"}, "notes_on_the_results": {"notes": ["The remaining notes are on the crystal's structure and ground state.", "Started from a learned potential's guess instead, DFT relaxes the crystal into another form, with space group C2/m and 17.76 Å³ per atom, which is 39 meV per atom lower, and which the energy above the hull doesn't count."]}, "run_times": {"this_property": ["Our DFT code, r²SCAN single point with Bader charges (7 atoms, 800 k-points): 16 s on 16 vCPUs (Intel Xeon)."]}}